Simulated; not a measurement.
{"formula": "Mg4Rh3Ag", "space_group": "R-3m", "property": "optical response and colour of a metal", "method": {"name": "r²SCAN", "program": "dft", "known_error": "In our tests on 21 metals, its reflectance near 633 nm missed the measured one by 4 percentage points in the median, but by 19 to 28 in copper, TiN and AuAl₂, and in an earlier test by 38 in VN."}, "notes": ["The spectrum is that of independent particles, without local fields or spin–orbit coupling. The free electrons' damping isn't calculated, but taken as 0.1 eV. The transitions between bands are smeared by 0.1 eV, and their lifetimes, which would smooth peaks and dips, are left out.", "A reflectance is a flat surface's at normal incidence, and the colour is that of its mirror reflection in daylight. They and ε are means over polarisations. The film is free-standing and has that mean ε, and the sunlight is AM1.5G. The sphere is far smaller than the wavelength, and a value for a range is a mean over photon energy.", "The lowest plasmon is taken as the first energy at which ε₁ rises through zero with an ε₂ under 2, or under 5 if that zero is sharp. The strongest peak of energy loss can lie far higher. Over 8 eV ε₁ often grazes zero, so the plasmon can be many eV wide, and another zero could have counted. Its energy hasn't been tested against measurement."], "structure": {"cell": {"a": 4.43, "c": 21.624}, "sites": [["Mg", "6c", 0, 0, 0.121], ["Mg", "6c", 0, 0, 0.3712], ["Rh", "3a", 0, 0, 0], ["Rh", "6c", 0, 0, 0.2473], ["Ag", "3b", 0, 0, 0.5]], "relaxed_in": "r²SCAN", "starting_structure": "a calculated one from the Alexandria database"}, "values": {"unscreened_plasma_energy_of_free_electrons_eV": 5.22, "least_unscreened_plasma_energy_over_polarisations_eV": 5.1, "polarisation_of_plasmon_and_onset": "none, as they are those of the mean ε", "lowest_plasmon_eV": 14.32, "interband_onset_eV": null, "reflectance_percent": {"450 nm": 54, "550 nm": 59, "633 nm": 62, "650 nm": 63}, "permittivity_at_633_nm": {"ε1": -8.0, "ε2": 17}, "interband_ε2": {"0.5 eV": 26, "0.75 eV": 24, "1 eV": 27, "1.25 eV": 28, "1.5 eV": 25, "2 eV": 16, "3 eV": 8.1, "5 eV": 3.7}, "plasmonic_quality_−ε1/ε2_at_633_nm": 0.47, "colour_CIELAB": {"L*": 81, "a*": 0, "b*": 5, "C*": 5}, "sunlight_absorbed_by_an_opaque_piece_percent": 37, "daylight_through_a_10_nm_film_percent": 28, "width_of_hyperbolic_range_eV": 0.0, "absorption_of_a_small_sphere_in_water_um2_per_um3": {"400 to 700 nm": 22, "700 to 1350 nm": 5.3}, "mean_interband_ε2_from_800_to_2500_nm": 26}, "ground_state": {"method": "r²SCAN", "program": "dft", "energy_above_hull_meV_per_atom": 3, "magnetic_order": "none"}, "notes_on_the_results": {"notes": ["The free electrons' plasma energy is 5.22 eV (5.3 across c and 5.1 along c). The mean ε₁ first rises through zero at 3.92 eV, but with an ε₂ of 7.1 that is too damped to count as a plasmon. The lowest zero that is sharp, or has little loss, is the plasmon at 14.32 eV.", "Up to 8 eV, the mean ε₂ of the transitions between bands has local peaks of 29 at 1.2 eV and 10 at 4.2 eV. It is already over 1 at 0.3 eV, the lowest energy that is looked at, so no onset is given. A clear window, in which it stays under 1 just above the plasmon, is looked for only where the plasmon lies under 5 eV.", "Between 0.5 and 5 eV, a small sphere of it in water absorbs with its most prominent peak at 4.96 eV, where its cross-section for each volume is 131 μm² per μm³ and ε is −2.4 + 3.6i for the polarisation that absorbs most. The sphere's plasmon needs ε₁ near −3.5 and a small ε₂.", "From 6.42 eV to 6.53 eV, ε₁ is negative for one polarisation and positive for another. But to count as hyperbolic it has to be larger in size than ε₂ in both, and no such range is 0.05 eV wide. Within that stretch it comes nearest at 6.48 eV, where ε is −0.07 + 2.3i across c and 0.07 + 2.4i along c."]}, "run_times": {"this_property": ["r²SCAN single point with independent-particle optics (8 atoms, 500 k-points, 53 empty bands): 26 min on 4 vCPUs (AMD EPYC)."]}}